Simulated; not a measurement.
{"formula": "Ba2YbTaO6", "space_group": "Fm-3m", "property": "Bader charges", "method": {"name": "r²SCAN, with Bader's analysis of the density", "program": "our DFT code", "known_error": "In our tests on over 100 crystals, our DFT code's and VASP's mean charges of an element differed by 0.01 e in the median, and by about 0.3 e at most, in perchlorates, where our DFT code's match a calculation with all the electrons."}, "notes": ["A Bader charge is not an oxidation state: in a salt it's usually smaller, and in an alloy it also counts how the atoms share the space.", "Our own script averages the atoms' charges, and gives any maximum of the density on a bond between two like atoms of a non-metal or metalloid to those atoms.", "The values leave out spin–orbit coupling.", "The remaining notes are on the crystal's structure and ground state.", "r²SCAN binds trivalent Yb too weakly, by about 0.6 eV for each Yb atom beyond its usual error, and divalent YbCl₂ by 0.4, in our tests against measurement. It also puts Yb's filled 4f levels too high, which narrows the gap of a compound of divalent Yb or closes it.", "Beside the open 4f shell of trivalent Ce, Eu or Yb, the gap in r²SCAN usually opens at the 4f levels, and was 4 to 8 times too narrow in our tests on five oxides.", "With spin–orbit coupling a gap in r²SCAN is usually too narrow, so it needn't be nearer the real one than the gap without.", "r²SCAN can choose the wrong magnetic order, or give one to a crystal that really has none."], "caution": "The crystal's structure or ground state is in some doubt; see the notes after the results.", "structure": {"cell": {"a": 8.399}, "sites": [["Ba", "8c", 0.25, 0.25, 0.25], ["Yb", "4a", 0, 0, 0], ["Ta", "4b", 0.5, 0.5, 0.5], ["O", "24e", 0.2626, 0, 0]], "relaxed_in": "r²SCAN", "starting_structure": "a measured one from the Crystallography Open Database"}, "values": {"mean_charges_e": {"Ba": 1.59, "Yb": 2.14, "Ta": 3.0, "O": -1.38}, "mean_basin_volumes_Å3": {"Ba": 22.6, "Yb": 11.7, "Ta": 8.8, "O": 13.7}}, "ground_state": {"method": "r²SCAN", "program": "our DFT code", "energy_above_hull_meV_per_atom": 0, "magnetic_order": "ferromagnetic", "kind_of_order_is_decided_in_this_method": false}, "notes_on_the_results": {"notes": ["The remaining notes are on the crystal's structure and ground state.", "A distortion to a lower symmetry strains the crystal by up to 0.2%, which is averaged out in the structure that is given."]}, "run_times": {"this_property": ["Our DFT code, r²SCAN single point with Bader charges (10 atoms, 7×7×7 k-mesh, spin-polarised): 68 s on 4 vCPUs (AMD EPYC)."]}}